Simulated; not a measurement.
{"material": "P4₂/mnm TiO₂(100) on Im-3m Mo(100)", "what": "A dielectric film's permittivity, and the inverse capacitance of its ideal interface, calculated in r²SCAN+rVV10", "check_against_measurements": "The interface capacitance from this method failed its check against measurements, so it is only an ideal, abrupt interface's and shouldn't be taken for a real device's. On six measured capacitors it did worse than guessing, being about 60 m²/F too low for two of amorphous Al₂O₃, for which sapphire stood in, and from 7 too low to 9 too high for the others. The permittivities were far better than guessing, but also missed the bars that were set beforehand: the static one through a few crystals with soft modes, and the electronic one narrowly.", "cell": {"method": "Both lattices are from r²SCAN+rVV10 in VASP, and the electrode is strained to fit the film. This is the pair's smallest fit, whose faces needn't be those that would grow. The learned potential PET-MAD, with D3's dispersion, relaxed 32 placings and chose the endings and how the two lie. r²SCAN+rVV10 in our DFT code then relaxed the stack to 0.01 eV/Å, within any symmetry that it nearly had, and with the electrode's last 3 Å held where that potential left it. The DFT runs have no spin. It wasn't searched for unstable modes, and nothing tests whether the two would react.", "film": {"bulk_lattice_lengths_A": [4.587, 4.587, 2.957], "atoms": 90, "thickness_between_outer_atoms_A": 22.7, "plane_at_the_interface_before_relaxing": "3 O"}, "electrode": {"bulk_lattice_lengths_A": [3.149, 3.149, 3.149], "atoms": 28, "thickness_between_outer_atoms_A": 9.1, "plane_at_the_interface_before_relaxing": "4 Mo", "strain_in_the_plane": "+3.0% and −0.4%"}, "shortest_distance_across": "1.96 Å, from the electrode's Mo to the film's O"}, "with_frozen_ions": {"method": "r²SCAN+rVV10, with electrons and then holes drawn in by a charged sheet over the film. The ions are frozen.", "program": "our DFT code", "no_value": "The gate changed the filling of the film's own levels by more than our limit, which is 2% of the added carriers, with both electrons and holes. That says nothing of a real stack's leakage, since this functional's gaps are too narrow and the levels may belong to the film's cut faces."}, "bulk_crystal": {"method": "The dielectric response of the film's bulk crystal in r²SCAN+rVV10, along the film's normal, at 0 K and in a fixed cell", "program": "our DFT code", "known_error": "Against measurements, the electronic value was 5% too high on average (41 crystals). The static one was a median of 5% off (43), but up to 60% too high where a mode is soft, and over three times too high in rutile.", "warnings": ["Some of these results are doubtful; see the notes after them."], "pressure_at_this_lattice_GPa": -1.0, "static_permittivity": 311.0, "electronic_permittivity": 6.61, "notes_on_the_results": {"warnings": ["The static dielectric tensor may be off by 0.2% because a polar mode is soft. Rerun with .accuracy('high') and without any SCF tolerance, then compare the two tensors."]}}, "structure": {"about": "As relaxed above. The first 90 atoms are the film's.", "cell_in_the_plane_A": [[0.0, 4.587], [-8.872, 0.0]], "symbols": "O Ti O O Ti O O Ti O O Ti O O Ti O O Ti O O Ti O O Ti O O Ti O O Ti O O Ti O O Ti O O Ti O O Ti O O Ti O O Ti O O Ti O O Ti O O Ti O O Ti O O Ti O O Ti O O Ti O O Ti O O Ti O O Ti O O Ti O O Ti O O Ti O O Ti O Mo Mo Mo Mo Mo Mo Mo Mo Mo Mo Mo Mo Mo Mo Mo Mo Mo Mo Mo Mo Mo Mo Mo Mo Mo Mo Mo Mo", "positions_A": "-5.88 1.64 39.32; -4.40 2.14 38.35; -5.88 3.34 37.56; -4.40 0.95 36.97; -5.88 4.49 36.11; -4.40 3.67 35.22; -5.88 1.39 34.68; -4.40 2.22 33.79; -5.88 3.18 32.90; -4.40 0.88 32.39; -5.88 -0.07 31.51; -4.40 3.65 30.60; -5.88 1.36 30.10; -4.40 2.24 29.22; -5.88 3.16 28.31; -4.40 0.87 27.80; -5.88 -0.06 26.94; -4.40 3.64 26.01; -5.88 1.35 25.50; -4.40 2.25 24.66; -5.88 3.17 23.72; -4.40 0.89 23.18; -5.89 -0.04 22.40; -4.40 3.63 21.46; -5.91 1.31 20.87; -4.42 2.21 20.20; -5.84 3.23 19.21; -4.41 1.05 18.58; -5.89 4.55 17.96; -4.36 4.08 16.67; -2.92 1.64 39.32; -1.44 2.14 38.35; -2.92 3.34 37.56; -1.44 0.95 36.97; -2.92 4.49 36.11; -1.44 3.67 35.22; -2.92 1.38 34.68; -1.44 2.21 33.79; -2.92 3.18 32.90; -1.44 0.88 32.39; -2.92 -0.07 31.52; -1.44 3.65 30.60; -2.92 1.36 30.10; -1.44 2.24 29.22; -2.92 3.16 28.31; -1.44 0.87 27.80; -2.92 -0.06 26.95; -1.44 3.64 26.01; -2.92 1.35 25.50; -1.44 2.25 24.66; -2.92 3.17 23.73; -1.44 0.87 23.20; -2.90 -0.06 22.37; -1.44 3.64 21.42; -2.90 1.32 20.87; -1.40 2.25 20.01; -2.94 3.21 19.14; -1.40 1.00 18.51; -2.92 0.00 17.98; -1.72 3.99 16.60; 0.04 1.64 39.32; -7.36 2.14 38.35; -8.84 3.34 37.56; -7.36 0.95 36.97; 0.04 4.48 36.11; -7.36 3.67 35.22; -8.84 1.38 34.68; -7.36 2.21 33.79; 0.04 3.18 32.90; -7.36 0.88 32.39; 0.04 -0.07 31.51; -7.36 3.65 30.60; 0.04 1.36 30.10; -7.36 2.24 29.22; 0.04 3.16 28.31; -7.36 0.87 27.80; 0.03 -0.06 26.94; -7.36 3.64 26.01; 0.03 1.35 25.50; -7.36 2.25 24.66; 0.04 3.16 23.72; -7.36 0.87 23.20; 0.02 -0.07 22.35; -7.37 3.64 21.42; -8.83 1.35 20.87; -7.41 2.30 20.04; 0.02 3.20 19.07; -7.38 1.00 18.44; -8.78 -0.09 17.58; -7.17 3.56 16.93; -3.03 2.90 6.00; -3.04 0.60 7.33; -3.04 2.90 8.97; -3.04 0.61 10.49; -3.04 2.91 12.06; -3.06 0.65 13.60; -3.06 3.00 15.15; -7.47 2.90 6.00; -7.47 0.60 7.33; -7.47 2.90 8.97; -7.48 0.61 10.50; -7.47 2.90 12.04; -7.46 0.59 13.65; -7.55 2.92 15.11; -5.25 0.61 6.00; -5.25 2.90 7.33; -5.26 0.60 8.97; -5.26 2.90 10.49; -5.27 0.61 12.04; -5.30 2.89 13.62; -5.08 0.58 15.05; -0.81 0.61 6.00; -0.82 2.90 7.33; -0.82 0.60 8.97; -0.83 2.90 10.49; -0.80 0.60 12.05; -0.80 2.89 13.60; -0.85 0.53 15.05"}, "run_times": ["structure search with the learned potential PET-MAD and D3 (118 atoms): 245 s on 16 vCPUs (AMD EPYC).", "r²SCAN+rVV10 relaxation of the stack in our DFT code (118 atoms): 744 s on 16 vCPUs (AMD EPYC).", "r²SCAN+rVV10 gating of the stack with frozen ions in our DFT code, 2 runs (118 atoms): 679 to 1,022 s each on 16 vCPUs (AMD EPYC, Intel Xeon).", "r²SCAN+rVV10 dielectric response of the bulk crystal in our DFT code (6 atoms): 30 s on 16 vCPUs (Intel Xeon)."]}